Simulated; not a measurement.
{"formula": "Rb3Hg2Cl5F2", "space_group": "I4/mmm", "property": "Bader charges", "method": {"name": "r²SCAN+rVV10, with Bader's analysis of the density", "program": "our DFT code", "known_error": "In our tests on over 100 crystals, our DFT code's and VASP's mean charges of an element differed by 0.01 e in the median, and by about 0.3 e at most, in perchlorates, where our DFT code's match a calculation with all the electrons."}, "notes": ["A Bader charge is not an oxidation state: in a salt it's usually smaller, and in an alloy it also counts how the atoms share the space.", "Our own script averages the atoms' charges, and gives any maximum of the density on a bond between two like atoms of a non-metal or metalloid to those atoms.", "The values leave out spin–orbit coupling."], "caution": "The crystal's structure or ground state is in some doubt; see the notes after the results.", "structure": {"cell": {"a": 5.304, "c": 23.922}, "sites": [["Rb", "2a", 0, 0, 0], ["Rb", "4e", 0, 0, 0.1894], ["Hg", "4e", 0, 0, 0.3902], ["Cl", "2b", 0, 0, 0.5], ["Cl", "8g", 0, 0.5, 0.1046], ["F", "4e", 0, 0, 0.2984]], "relaxed_in": "r²SCAN+rVV10", "starting_structure": "a calculated one from the Alexandria database"}, "values": {"mean_charges_e": {"Rb": 0.9, "Hg": 1.03, "Cl": -0.64, "F": -0.78}, "mean_basin_volumes_Å3": {"Rb": 29.3, "Hg": 18.7, "Cl": 30.4, "F": 20.9}}, "ground_state": {"method": "r²SCAN+rVV10", "program": "our DFT code", "energy_above_hull_meV_per_atom": 92, "magnetic_order": "none"}, "notes_on_the_results": {"notes": ["The basins leave out 5% of the cell, where the density is under 0.001 electrons per bohr³.", "The remaining notes are on the crystal's structure and ground state.", "At its size, the gap in r²SCAN+rVV10 is typically 20 to 40% too narrow, by our tests, and can be under half the real one."]}, "run_times": {"this_property": ["Our DFT code, r²SCAN+rVV10 single point with Bader charges (12 atoms, 147 k-points): 28 s on 4 vCPUs (Intel Xeon)."]}}